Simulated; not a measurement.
{"formula": "BiCuF6", "space_group": "R-3", "property": "refractive index and optical absorption", "method": {"name": "r²SCAN by independent particles, moved to HSE06's gap, without excitons, local fields, phonons or spin–orbit coupling", "program": "dft", "known_error": "We have no test on magnets, and in our tests on 54 other crystals with direct gaps over 1.2 eV, it missed the refractive index measured below the gap by 3% on average."}, "notes": ["The onsets share the error of HSE06's gap. In our tests on 44 magnetic insulators of 3d metals, HSE06 missed the measured gap, mostly an edge of absorption, by 0.7 eV on average, and was usually too wide.", "The remaining notes are on the crystal's structure and ground state.", "r²SCAN can choose the wrong magnetic order, or give one to a crystal that really has none."], "caution": "Some of these results are doubtful; see the notes after them.", "structure": {"cell": {"a": 5.244, "c": 14.45}, "sites": [["Bi", "3a", 0, 0, 0], ["Cu", "3b", 0, 0, 0.5], ["F", "18f", 0.0365, 0.3773, 0.2432]], "relaxed_in": "r²SCAN", "starting_structure": "a calculated one, made by putting other elements into a structure from the Materials Project or the Crystallography Open Database and relaxing it with the learned potential PET-OMat"}, "values": {"refractive_index_at_long_wavelengths": 2.01, "electronic_permittivity": 4.05, "refractive_index_at_589_nm": 2.52, "refractive_index_at_589_nm_by_polarisation": {"across c": 2.48, "along c": 2.6}, "birefringence_at_long_wavelengths": 0.098, "birefringence_at_589_nm": 0.262, "abbe_number": null, "onset_of_direct_absorption_at_1_per_μm_eV": 2.21, "onset_above_band_gap_eV": 0.02, "onset_of_direct_absorption_at_10_per_μm_eV": 2.37, "direct_absorption_at_589_nm_per_μm": 0, "efficiency_of_an_ideal_solar_cell_0.5_μm_thick_by_direct_absorption_percent": 17.5}, "ground_state": {"method": "r²SCAN", "program": "dft", "energy_above_hull_meV_per_atom": 31, "magnetic_order": "antiferromagnetic"}, "notes_on_the_results": {"notes": ["Every transition is moved up by 1.22 eV, which makes the least direct gap 2.20 eV, as in HSE06. That is also its band gap, to within 0.02 eV.", "The transition across r²SCAN's least direct gap is weak: its Kane energy 2|p|²/m is 0.31 eV, as a mean over polarisations (0.47 across c and 0.00 along c). No transition at that point up to 3.0 eV higher has a mean Kane energy of 1 eV.", "Some polarisation reaches 1 per μm at 2.20 eV, and at 2.45 eV all of them do, a spread of 0.25 eV. By axis, it is first reached at 2.20 eV across c and 2.29 eV along c.", "Up to 9 eV, the mean ε₂, smoothed, has peaks of 10 at 2.8 eV, 2.6 at 4.7 eV, 1.6 at 6.4 eV and 2.8 at 8.5 eV.", "The mean index rises by 0.7482 from 656 to 486 nm, for an Abbe number of 2.0, which doesn't count, since the crystal absorbs at or near those wavelengths.", "Sunlight (AM1.5G) offers 10.9 mA/cm² above the band gap of 2.18 eV, of which a film 500 nm thick on a mirror, with no reflection at its front, absorbs 10.1. With only the radiative loss of a perfect absorber with that gap, a film's efficiency would be 17.5%. That is as uncertain as the absorption near the edge.", "The shift exceeds the gap that it corrects, so the strength of the absorption near the edge is uncertain. Where that absorption is strong, the index is uncertain too, even at long wavelengths. In a magnet one shift for all transitions is crude, and those within an ion's own shell, which colour many such crystals, are missing. Its magnetic order, with its orbitals, has less symmetry than the given structure, and so adds to any difference between polarisations. Domains, or warmth, would average that part out. If p, d or f levels of Bi form a band edge, spin–orbit coupling mixes them, which can brighten a weak or forbidden transition, though not one that parity forbids, and can shrink the spread between polarisations.", "The order of its spins splits polarisations that the given structure makes alike, so the spread of the onsets is unsure, and the birefringence may owe something to that order.", "The remaining notes are on the crystal's structure and ground state.", "In its magnetic order, a distortion strains the crystal by up to 0.3%, which is averaged out in the structure that is given.", "Without a U, the gap in r²SCAN of a compound with moments on an open d shell can be several times too narrow."]}, "run_times": {"this_property": ["HSE06 single point with band energies (16 atoms, 32 k-points, bands at 2 k-points, spin-polarised): 43 s on 16 vCPUs (AMD EPYC).", "r²SCAN single point with independent-particle optics, 2 runs (16 atoms, 168 k-points, spin-polarised): 29 s (1 k-point for the optics, 22 empty bands) and 18 min (50 empty bands) on 16 vCPUs.", "Together these used 5.3 vCPU-hours."]}}